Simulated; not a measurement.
{"formula": "LaBiCl6", "space_group": "C2/m", "property": "refractive index and optical absorption", "method": {"name": "r²SCAN with spin–orbit coupling, by independent particles, with the shift that would give HSE06's gap without the coupling, and without excitons, local fields or phonons", "program": "dft", "known_error": "In our tests it missed 15 measured gaps of compounds of Tl, Pb or Bi by 0.4 eV on average, mostly too low, and eight refractive indices were 4% too high."}, "notes": ["Each transition is smeared by 0.1 eV, which limits how well an onset is placed.", "Local fields would lower the index and the absorption most for light polarised perpendicular to its layers. In our tests on four layered semiconductors, that index less the one within the layers was 0.2 to 0.6 too high, so a large birefringence may be half the real one, and a small one many times too small or of the wrong sign. r²SCAN misplaces the f levels of La, so the transitions from or to them are unreliable.", "The remaining notes are on the crystal's structure and ground state.", "Without spin–orbit coupling, the gap in r²SCAN+rVV10 of a compound of Pb, Bi or Po can be far wider than the real one, as it is in PbTe and Bi₂Te₃.", "With spin–orbit coupling a gap in r²SCAN+rVV10 is usually too narrow, so it needn't be nearer the real one than the gap without."], "structure": {"cell": {"a": 6.873, "b": 10.916, "c": 6.855, "beta": 105.53}, "sites": [["La", "2a", 0, 0, 0], ["Bi", "2d", 0, 0.5, 0.5], ["Cl", "4i", 0.2425, 0, 0.7364], ["Cl", "8j", 0.2368, 0.3328, 0.7487]], "relaxed_in": "r²SCAN+rVV10", "starting_structure": "a calculated one from the Alexandria database"}, "values": {"refractive_index_at_long_wavelengths": 1.98, "electronic_permittivity": 3.9, "refractive_index_at_589_nm": 2.06, "refractive_index_at_589_nm_by_polarisation": {"along b": 1.99, "at 31° from a": 2.09, "at 47° from c": 2.11}, "birefringence_at_long_wavelengths": 0.103, "birefringence_at_589_nm": 0.12, "abbe_number": 15, "onset_of_direct_absorption_at_1_per_μm_eV": 3.58, "onset_above_band_gap_eV": 0.0, "onset_of_direct_absorption_at_10_per_μm_eV": 3.71, "direct_absorption_at_589_nm_per_μm": 0, "efficiency_of_an_ideal_solar_cell_0.5_μm_thick_by_direct_absorption_percent": 1.0}, "ground_state": {"method": "r²SCAN+rVV10", "program": "dft", "energy_above_hull_meV_per_atom": 104, "magnetic_order": "none"}, "notes_on_the_results": {"notes": ["Every transition is moved up by 0.48 eV, which without the coupling would make the least direct gap 4.71 eV, as in HSE06. The coupling narrows r²SCAN's least direct gap by 1.13 eV, to 3.09 eV, which the shift makes 3.58 eV. The band gap is taken as 3.58 eV too, since the change in r²SCAN's would leave the one in HSE06 at 3.64 eV, above that direct gap.", "Up to 11 eV, the mean ε₂, smoothed by 0.1 eV, has peaks of 3.3 at 4.0 eV, 4.6 at 5.8 eV, 5.5 at 6.9 eV and 2.8 at 9.1 eV.", "Without the coupling, by the same functional and shift, absorption would reach 1 per μm at 4.71 eV, which is 0.01 eV above its band gap of 4.70 eV; the index at 589 nm would be 2.00; the Abbe number would be 20.8; a film's efficiency would be 0.0%."]}, "run_times": {"this_property": ["r²SCAN single point, 2 runs (8 atoms): 13 s (45 k-points) and 22 s (180 k-points) on 4 vCPUs (Intel Xeon).", "r²SCAN single point with band energies, 3 runs (8 atoms, 45 k-points): from 11 s (bands at 15 k-points) to 41 s (bands at 89 k-points) on 4 vCPUs (Intel Xeon), summing to 68 s.", "HSE06 single point with band energies (8 atoms, 3×3×3 k-mesh, bands at 6 k-points): 15 s on 16 vCPUs (Intel Xeon).", "r²SCAN+SOC single point with band energies (8 atoms, 45 k-points, with a search for the band edges over many further k-points): 5 s on 16 vCPUs (AMD EPYC).", "r²SCAN+SOC single point with independent-particle optics (8 atoms, 64 k-points, 1,728-point k-mesh for the optics, 180 bands): 7.0 min on 16 vCPUs (AMD EPYC).", "r²SCAN single point with independent-particle optics (8 atoms, 64 k-points, 1,728-point k-mesh for the optics, 90 bands): 61 s on 16 vCPUs (Intel Xeon).", "r²SCAN single point with independent-particle optics (8 atoms, 64 k-points, 90 bands, k·p interpolation between the k-points): 45 s on 4 vCPUs (Intel Xeon).", "Together these used 2.4 vCPU-hours."]}}